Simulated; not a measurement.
{"series": "on bare Rh(111): a precursor of Mo dissociates at its bond to Cl", "what_changes": "the rest of the precursor", "about": "These values are gathered from the members' own records, and the series may have further members that aren't given here. A pair of members is compared in the methods that have both. The methods disagree on it if two put it in opposite orders, each by more than any stated margin, and it's otherwise too close to tell if one is within that margin. Signs are counted likewise. A percentage is null where the mean size is within the margin. Agreement between methods doesn't show that they're right.", "quantities": [{"quantity": "the largest rise on the whole way from the reactants to the products, any desorption included, in eV", "methods_and_checks": ["Plane-wave PAW DFT on slabs in the DFT code, with no zero-point terms. A learned potential proposed the structures, r²SCAN+rVV10 converged them, and any other method is a single point on those. This sort of step missed our check against measurements. Against 10 barriers from the gas to the dissociation of H₂, CH₄ and NH₃ on elemental metals, derived from experiments, r²SCAN+rVV10 was off by 0.34 eV on average (55% of their mean size), and too low in 9. Of 24 differences over 0.3 eV between those cases, r²SCAN+rVV10 had the right sign in 24, and was off by 0.26 eV (35%) on average. Most of the references are for a rigid face, where ours relaxes. That of H₂ on Ru is on the way in from the gas, where ours is a later saddle. No precursor was checked. RPBE has no dispersion term, so can put a state that dispersion binds, as it does a large adsorbed molecule, far too high. The methods' agreement is therefore also counted without it."], "members": [{"member": "MoCl₅", "note": "Its own record lists a doubt.", "r²SCAN+rVV10": 0.16, "rev-vdW-DF2": 0.15, "RPBE": 0.12}, {"member": "MoOCl₄", "note": "A path with no barrier was found. The rise from the adsorbed complex is unknown."}, {"member": "MoO₂Cl₂", "note": "No saddle was found. Its own record lists a doubt.", "r²SCAN+rVV10": 0.0}]}, {"quantity": "the adsorption energy, in eV", "methods_and_checks": ["Plane-wave PAW DFT on slabs in the DFT code, with no zero-point terms. A learned potential proposed the structures, r²SCAN+rVV10 converged them, and any other method is a single point on those. This sort of step missed our check against measurements. Against 10 barriers from the gas to the dissociation of H₂, CH₄ and NH₃ on elemental metals, derived from experiments, r²SCAN+rVV10 was off by 0.34 eV on average (55% of their mean size), and too low in 9. Of 24 differences over 0.3 eV between those cases, r²SCAN+rVV10 had the right sign in 24, and was off by 0.26 eV (35%) on average. Most of the references are for a rigid face, where ours relaxes. That of H₂ on Ru is on the way in from the gas, where ours is a later saddle. No precursor was checked. RPBE has no dispersion term, so can put a state that dispersion binds, as it does a large adsorbed molecule, far too high. The methods' agreement is therefore also counted without it."], "members": [{"member": "MoCl₅", "note": "Its own record lists a doubt.", "r²SCAN+rVV10": -5.09, "rev-vdW-DF2": -4.32, "RPBE": -2.07}, {"member": "MoOCl₄", "note": "Its own record lists a doubt.", "r²SCAN+rVV10": -4.07, "rev-vdW-DF2": -3.28, "RPBE": -1.09}], "agreement": {"margin": 0.03, "all methods but RPBE": {"on_each_member's_sign": {"agree": 2, "disagree": 0}, "on_each_pair's_order": {"agree": 1, "disagree": 0}}, "all methods": {"on_each_member's_sign": {"agree": 2, "disagree": 0}, "on_each_pair's_order": {"agree": 1, "disagree": 0}}, "rev-vdW-DF2 against r²SCAN+rVV10": {"on_each_member's_sign": {"agree": 2, "disagree": 0}, "on_each_pair's_order": {"agree": 1, "disagree": 0}, "mean_difference": 0.78, "mean_absolute_difference_as_percent_of_the_mean_size": 17.0, "mean_absolute_difference_in_changes_between_members_as_percent_of_their_mean_size": 2.0}, "RPBE against r²SCAN+rVV10": {"on_each_member's_sign": {"agree": 2, "disagree": 0}, "on_each_pair's_order": {"agree": 1, "disagree": 0}, "mean_difference": 3.0, "mean_absolute_difference_as_percent_of_the_mean_size": 65.5, "mean_absolute_difference_in_changes_between_members_as_percent_of_their_mean_size": 3.9}}}, {"quantity": "the reaction energy, in eV", "methods_and_checks": ["Plane-wave PAW DFT on slabs in the DFT code, with no zero-point terms. A learned potential proposed the structures, r²SCAN+rVV10 converged them, and any other method is a single point on those. This sort of step missed our check against measurements. Against 10 barriers from the gas to the dissociation of H₂, CH₄ and NH₃ on elemental metals, derived from experiments, r²SCAN+rVV10 was off by 0.34 eV on average (55% of their mean size), and too low in 9. Of 24 differences over 0.3 eV between those cases, r²SCAN+rVV10 had the right sign in 24, and was off by 0.26 eV (35%) on average. Most of the references are for a rigid face, where ours relaxes. That of H₂ on Ru is on the way in from the gas, where ours is a later saddle. No precursor was checked. RPBE has no dispersion term, so can put a state that dispersion binds, as it does a large adsorbed molecule, far too high. The methods' agreement is therefore also counted without it."], "members": [{"member": "MoCl₅", "note": "Its own record lists a doubt. In RPBE another of its products lies lower.", "r²SCAN+rVV10": -5.44, "rev-vdW-DF2": -4.58, "RPBE": -2.07}, {"member": "MoOCl₄", "note": "Its own record lists a doubt.", "r²SCAN+rVV10": -4.71, "rev-vdW-DF2": -3.98, "RPBE": -1.76}, {"member": "MoO₂Cl₂", "note": "Its own record lists a doubt.", "r²SCAN+rVV10": -3.24, "rev-vdW-DF2": -2.66, "RPBE": -0.95}], "agreement": {"margin": 0.03, "all methods but RPBE": {"on_each_member's_sign": {"agree": 3, "disagree": 0}, "on_each_pair's_order": {"agree": 3, "disagree": 0}}, "all methods": {"on_each_member's_sign": {"agree": 3, "disagree": 0}, "on_each_pair's_order": {"agree": 3, "disagree": 0}}, "rev-vdW-DF2 against r²SCAN+rVV10": {"on_each_member's_sign": {"agree": 3, "disagree": 0}, "on_each_pair's_order": {"agree": 3, "disagree": 0}, "mean_difference": 0.723, "mean_absolute_difference_as_percent_of_the_mean_size": 16.2, "mean_absolute_difference_in_changes_between_members_as_percent_of_their_mean_size": 12.7}, "RPBE against r²SCAN+rVV10": {"on_each_member's_sign": {"agree": 3, "disagree": 0}, "on_each_pair's_order": {"agree": 3, "disagree": 0}, "mean_difference": 2.87, "mean_absolute_difference_as_percent_of_the_mean_size": 64.3, "mean_absolute_difference_in_changes_between_members_as_percent_of_their_mean_size": 49.1}}}]}